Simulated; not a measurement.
{"formula": "SrTe", "space_group": "Fm-3m", "property": "the elastic constants, and the bulk, shear and Young's moduli", "method": {"name": "small strains, starting from the crystal as relaxed in optB88-vdW", "program": "VASP 6.6.1", "run_in": "optB88-vdW", "as_run": ["VASP strained the relaxed crystal, in optB88-vdW."], "in_general": "The cell is strained slightly along each independent direction, its atoms are relaxed, and the elastic constants are read from the stresses, in the ground state's own method and magnetic order. The moduli are Hill's means for a dense polycrystal at 0 K. They say how a perfect crystal gives at first, and nothing of when it yields or breaks. Our DFT code, VASP or ABINIT gives the forces and stresses, and our own scripts fit the constants to them. Outside our DFT code they also relax the atoms, and they correct VASP's stress for its cutoff."}, "notes": ["VASP strained the relaxed crystal, in optB88-vdW."], "structure": {"cell": {"a": 6.678}, "sites": [["Sr", "4a", 0, 0, 0], ["Te", "4b", 0.5, 0.5, 0.5]], "relaxed_in": "optB88-vdW", "starting_structure": "a calculated one from the Materials Project"}, "values": {"bulk_modulus_in_GPa": 35, "shear_modulus_in_GPa": 22, "Young's_modulus_in_GPa": 55}, "notes_on_the_results": {"notes": ["Elastic constants in GPa (atoms relaxed under strains of about 1%): C₁₁ = 85.4, C₁₂ = 10.3, C₄₄ = 15.2.", "A polycrystal, by Hill's mean: bulk modulus 35.3 GPa, shear modulus 22.1 GPa, Young's modulus 54.8 GPa, Poisson's ratio 0.24."]}, "run_times": {"this_calculation": ["The learned potential PET-OMat, finite-difference Hessian to precondition DFT's relaxation, 2 runs (2 atoms): 1 s each on 4 vCPUs (AMD EPYC).", "VASP, optB88-vdW relaxation in a fixed cell for the elastic constants, 2 runs (2 atoms, 6×6×6 k-mesh, 1 step): 15 to 20 s each on 16 vCPUs.", "Together these used 9.5 vCPU-minutes."]}}